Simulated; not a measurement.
{"formula": "TaNi12Ga3", "space_group": "P4/mmm", "property": "plasma frequency and Fermi velocity", "method": {"name": "r²SCAN", "program": "The DFT code and BoltzTraP2 26.3.1", "known_error": "In our tests on 28 metals, its plasma frequencies missed the measured ones by 13% in the median and were mostly too high, most of all in the magnets Fe and FeSn, at 1.7 and 2.6 times the measured."}, "notes": ["BoltzTraP2 interpolated the bands from 735 irreducible k-points. The sums over the Fermi surface are at 300 K, without spin–orbit coupling. The plasma frequency is Drude's, unscreened. All electrons are taken to have one mean free path λ, which isn't calculated. Correlations that make electrons heavier are left out.", "These are the figures of the magnetic order that is given, and can change much with that order."], "caution": "The crystal's structure or ground state is in some doubt; see the notes after the results.", "structure": {"cell": {"a": 3.574, "c": 14.145}, "sites": [["Ta", "1a", 0, 0, 0], ["Ni", "1c", 0.5, 0.5, 0], ["Ni", "1d", 0.5, 0.5, 0.5], ["Ni", "2h", 0.5, 0.5, 0.2528], ["Ni", "4i", 0, 0.5, 0.1284], ["Ni", "4i", 0, 0.5, 0.3768], ["Ga", "1b", 0, 0, 0.5], ["Ga", "2g", 0, 0, 0.255]], "relaxed_in": "r²SCAN", "starting_structure": "a calculated one from the Alexandria database"}, "values": {"plasma_frequency_eV": 2.28, "rms_fermi_velocity_1e5_m_per_s": 2.12, "resistivity_times_mean_free_path_1e-16_ohm_m2": 24.8, "lowest_plasma_frequency_eV": 1.7, "highest_plasma_frequency_eV": 2.51, "resistivity_times_mean_free_path_along_best_axis_1e-16_ohm_m2": 20.3, "resistivity_times_mean_free_path_along_worst_axis_1e-16_ohm_m2": 43.7, "spin_polarisation_of_current_percent": 9}, "ground_state": {"method": "r²SCAN", "program": "dft", "energy_above_hull_meV_per_atom": 1, "magnetic_order": "ferromagnetic", "kind_of_order_is_decided_in_this_method": false}, "notes_on_the_results": {"notes": ["The plasma frequency is 2.51 eV in the ab plane and 1.70 along c, with a root mean square of 2.28.", "The resistivity times λ is 20.3 × 10⁻¹⁶ Ω m² in the ab plane and 43.7 along c, with a harmonic mean of 24.8.", "The mean plasma frequency is 1.68 eV for the majority spin and 1.54 eV for the minority spin, which add in squares. In these sums the two spins have 0.08 and 0.42 states per eV and atom, with root-mean-square velocities of 3.86 and 1.56 × 10⁵ m/s. With one relaxation time, the current's spin polarisation is 9%, in favour of the majority spin.", "The remaining notes are on the crystal's structure and ground state.", "The magnetic order is undecided, since the lowest states are too close to rank with confidence. DFT often gives a metal weak moments that the real one lacks, so this one's may not be real."]}, "run_times": {"this_property": ["r²SCAN single point with band energies, 12 runs (16 atoms, 1,352 k-points, spin-polarised): from 37 s (bands at 56 k-points) to 2.1 min (bands at 160 k-points) on 16 vCPUs, summing to 15 min.", "BoltzTraP2, band interpolation and Boltzmann transport, 4 runs (16 atoms): from 5 s (30 bands, 56 irreducible k-points) to 9 s (31 bands, 735 irreducible k-points) on 4 vCPUs (AMD EPYC), summing to 25 s.", "Together these used 4.0 vCPU-hours."]}}